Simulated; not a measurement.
{"formula": "RbAgInBr6", "space_group": "C2", "property": "effective masses", "method": {"name": "r²SCAN+rVV10 without spin–orbit coupling or phonons, as the bare bands' conductivity masses, averaged over each edge's carriers at 300 K", "program": "The DFT code and BoltzTraP2 26.3.1"}, "notes": ["A carrier's mass is the harmonic mean over directions.", "The distance to the next band is the least at one k-point, among the states within 0.1 eV of the edge.", "The masses are averaged over magnetic domains.", "Spin–orbit coupling on its heavy atoms can change the masses markedly.", "The moments are held in their order, which a real crystal may have lost at 300 K. Another order, even of nearly the same energy, can halve or double a heavy mass.", "Values are capped at 50 mₑ. A heavier mass is only rough, and the interpolation's noise can make it far too light.", "The remaining notes are on the crystal's structure and ground state.", "Without a U, the gap in r²SCAN+rVV10 of a compound with moments on an open d shell can be several times too narrow.", "r²SCAN+rVV10 can choose the wrong magnetic order, or give one to a crystal that really has none."], "caution": "Some of these results are doubtful; see the notes after them.", "values": {"electron_mass_mₑ": 8.0, "electron_masses_by_direction_mₑ": {"along b": 5.3, "at 11° from [101]": 6.8, "at 11° from [10−1]": 26}, "electron_density_of_states_mass_mₑ": 6.6, "effective_density_of_conduction_states_at_300_K_per_cm3": 4.2e+20, "distance_to_the_next_conduction_band_of_its_spin_eV": 2.25, "hole_mass_mₑ": 18, "hole_masses_by_direction_mₑ": {"along b": 9.4, "at 7° from the normal to the bc plane": 21, "at 7° from c": "over 50"}, "hole_density_of_states_mass_mₑ": 12, "effective_density_of_valence_states_at_300_K_per_cm3": 1e+21, "distance_to_the_next_valence_band_of_its_spin_eV": 0.21}, "structure": {"cell": {"a": 7.386, "b": 11.574, "c": 7.33, "beta": 95.08}, "sites": [["Rb", "2a", 0, 0, 0], ["Ag", "2b", 0, 0.3129, 0.5], ["In", "2b", 0, 0.6592, 0.5], ["Br", "4c", 0.119, 0.4786, 0.7194], ["Br", "4c", 0.1766, 0.7947, 0.737], ["Br", "4c", 0.1965, 0.1586, 0.6896]], "relaxed_in": "r²SCAN+rVV10", "starting_structure": "a calculated one from the Alexandria database"}, "ground_state": {"method": "r²SCAN+rVV10", "program": "dft", "energy_above_hull_meV_per_atom": 62, "magnetic_order": "antiferromagnetic"}, "notes_on_the_results": {"notes": ["Holes: 9.36 mₑ along b, 21.1 at 7° from the normal to the bc plane and 59 at 7° from c, with a harmonic mean of 17.5. Their density-of-states mass, with all bands and valleys, is 11.8 mₑ. At the edge's own wavevector, the next band of its spin lies 0.31 eV lower. Among the states within 0.1 eV of the edge, that vertical distance falls to about 0.21 eV.", "The gap of these bands, 0.44 eV, is well under HSE06's, 1.16, so their edges may be other states than the real ones, or have other shapes.", "The magnetic cell is twice as large as the crystal's primitive cell. That folds the bands, so the next band can be the same one, brought from another wavevector."], "on_the_method": {"known_error": "We have no test on magnets or on bands as narrow as its electrons' and holes', whose masses depend strongly on the functional, and whose real carriers often hop as small polarons."}}, "run_times": {"this_property": ["r²SCAN+rVV10 single point with band energies, 4 runs (18 atoms, 64 k-points, spin-polarised): from 76 s (bands at 50 k-points) to 3.5 min (bands at 320 k-points) on 16 vCPUs (Intel Xeon), summing to 11 min.", "BoltzTraP2, band interpolation and Boltzmann transport (18 atoms, 8 bands, 282 irreducible k-points): 3 s on 4 vCPUs (Intel Xeon).", "Together these used 3.0 vCPU-hours."]}}